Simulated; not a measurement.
{"formula": "AgSnSi2Te6", "space_group": "C2/c", "property": "electric field gradients and quadrupole couplings", "method": {"name": "r²SCAN+rVV10", "program": "dft", "known_error": "In our tests on 74 crystals, 83 quadrupole couplings of various elements lay typically 10% from the measured ones, and within 25% four times in five, though small ones can be far off."}, "notes": ["The gradients are for atoms at rest. Vzz is the tensor's principal value of largest size. A site's number counts its element's sites in the structure's order.", "Spin–orbit coupling is left out, which can move the gradients at and beside Sn and Te. In our tests it moved some heavy elements' by next to nothing, and Bi's in Bi₂Se₃ by over half."], "caution": "Some of these results are doubtful; see the notes after them.", "structure": {"cell": {"a": 14.058, "b": 12.833, "c": 7.242, "beta": 106.69}, "sites": [["Ag", "4e", 0, 0.2226, 0.25], ["Sn", "4e", 0, 0.6257, 0.25], ["Si", "8f", 0.1986, 0.0724, 0.7559], ["Te", "8f", 0.1153, 0.4265, 0.1671], ["Te", "8f", 0.1276, 0.082, 0.0398], ["Te", "8f", 0.1443, 0.2458, 0.5938]], "relaxed_in": "r²SCAN+rVV10", "starting_structure": "a calculated one from the Alexandria database"}, "values": {"sites": {"Ag": {"Vzz_1e21_V_per_m2": -12.3, "asymmetry": 0.16, "Vzz_axis": "towards a neighbouring Te"}, "Sn": {"Vzz_1e21_V_per_m2": -2.52, "asymmetry": 0.21}, "Si": {"Vzz_1e21_V_per_m2": -0.32, "asymmetry": 0.84}, "Te1": {"Vzz_1e21_V_per_m2": 35.5, "asymmetry": 0.72}, "Te2": {"Vzz_1e21_V_per_m2": -59.6, "asymmetry": 0.43}, "Te3": {"Vzz_1e21_V_per_m2": 33.6, "asymmetry": 0.87}}}, "ground_state": {"method": "r²SCAN+rVV10", "program": "dft", "energy_above_hull_meV_per_atom": 103, "magnetic_order": "none"}, "notes_on_the_results": {"notes": ["By Löwdin's projections, Ag's d orbitals hold 9.88 electrons, and dxy + dx²−y² − (dxz + dyz)/2 − dz² is +0.06, with z along the axis of Vzz. These counts move charge from anions to cations, so they compare only between sites with like neighbours, and to about 0.03 electron. A positive imbalance makes Vzz more positive, but uneven p orbitals, which aren't counted, often outweigh it.", "At Sn, Si, Te1, Te2 and Te3, a coarser mesh of k-points may change the gradient by up to a quarter, or by 0.04 × 10²¹ V/m² where it is small.", "Where the asymmetry is near 1, Vzz's sign and axis say little."]}, "run_times": {"this_property": ["r²SCAN+rVV10 single point with electric field gradients, 2 runs (20 atoms): 44 s (144 k-points) and 72 s (320 k-points) on 16 vCPUs (Intel Xeon).", "r²SCAN+rVV10 single point (20 atoms, 144 k-points): 99 s on 16 vCPUs (Intel Xeon).", "Together these used 57 vCPU-minutes."]}}